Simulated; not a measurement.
{"series": "A molecule breaks one of a surface atom's bonds (the etchant: Cl₂; the proton's relay: none; the surface: Si(100)-(2×1), with one Cl on each dimer atom; the site: 1; the atom's end groups: Cl; the atom's bonds to the solid: 3; the kind of bond: one to the solid)", "what_changes": "the bond", "about": "These values are gathered from the members' own records, and the series may have further members that aren't given here. A pair of members is compared in the methods that have both. The methods disagree on it if two put it in opposite orders, each by more than any stated margin, and it's otherwise too close to tell if one is within that margin. Signs are counted likewise. A percentage is null where the mean size is within the margin. Agreement between methods doesn't show that they're right.", "quantities": [{"quantity": "the adsorption energy, in eV", "methods_and_checks": ["Plane-wave PAW DFT on slabs in the DFT code, with no zero-point terms. A learned potential proposed the structures, r²SCAN+rVV10 converged them, and any other method is a single point on those. Where 17 saddles from the same search were set against experiments, mostly for small molecules on silicon and metals, r²SCAN+rVV10's energy from the gas was off by 0.38 eV on average (70% of their mean size), and too low in 16. Against seven measured activation energies of eliminations from silanes, halodisilanes and germanes in the gas, r²SCAN+rVV10 with zero-point terms was off by 0.18 eV on average (8%), and missed our mark on the changes between like reactions (0.28 eV off, or about 100% of their mean size). On those molecules ωB97M-V (7%) and CCSD(T) (5%) met our marks. The highest step of one atom's removal didn't predict the measured activation energies of eight whole etches of Si and SiO₂, and missed our mark. Three of those, all by halogens or their atoms, had a stage for which no path to a stable product was found, and the other five were off by 0.8 eV on average (about 80%). RPBE has no dispersion term, so can put a state that dispersion binds, as it does a large adsorbed molecule, far too high. The methods' agreement is therefore also counted without it."], "members": [{"member": "to *Si (a back bond)", "note": "Its own record lists a doubt. A search for the etchant's first reaction there has a record of its own.", "r²SCAN+rVV10": -0.18, "HSE06-D3(BJ)": -0.19, "rev-vdW-DF2": -0.16, "RPBE": 0.12, "ωB97M-V": -0.17}, {"member": "to *SiCl (a dimer bond)", "note": "Its own record lists a doubt. A search for the etchant's first reaction there has a record of its own.", "r²SCAN+rVV10": -0.18, "HSE06-D3(BJ)": -0.19, "rev-vdW-DF2": -0.16, "RPBE": 0.12, "ωB97M-V": -0.17}], "agreement": {"margin": 0.03, "all methods but RPBE": {"on_each_member's_sign": {"agree": 2, "disagree": 0}, "on_each_pair's_order": {"agree": 0, "disagree": 0, "too_close_to_tell": 1}}, "all methods": {"on_each_member's_sign": {"agree": 0, "disagree": 2}, "on_each_pair's_order": {"agree": 0, "disagree": 0, "too_close_to_tell": 1}}, "HSE06-D3(BJ) against r²SCAN+rVV10": {"on_each_member's_sign": {"agree": 2, "disagree": 0}, "on_each_pair's_order": {"agree": 0, "disagree": 0, "too_close_to_tell": 1}, "mean_difference": -0.01, "mean_absolute_difference_as_percent_of_the_mean_size": 5.6, "mean_absolute_difference_in_changes_between_members_as_percent_of_their_mean_size": null}, "rev-vdW-DF2 against r²SCAN+rVV10": {"on_each_member's_sign": {"agree": 2, "disagree": 0}, "on_each_pair's_order": {"agree": 0, "disagree": 0, "too_close_to_tell": 1}, "mean_difference": 0.02, "mean_absolute_difference_as_percent_of_the_mean_size": 11.1, "mean_absolute_difference_in_changes_between_members_as_percent_of_their_mean_size": null}, "ωB97M-V against r²SCAN+rVV10": {"on_each_member's_sign": {"agree": 2, "disagree": 0}, "on_each_pair's_order": {"agree": 0, "disagree": 0, "too_close_to_tell": 1}, "mean_difference": 0.01, "mean_absolute_difference_as_percent_of_the_mean_size": 5.6, "mean_absolute_difference_in_changes_between_members_as_percent_of_their_mean_size": null}, "RPBE against r²SCAN+rVV10": {"on_each_member's_sign": {"agree": 0, "disagree": 2}, "on_each_pair's_order": {"agree": 0, "disagree": 0, "too_close_to_tell": 1}, "mean_difference": 0.3, "mean_absolute_difference_as_percent_of_the_mean_size": 166.7, "mean_absolute_difference_in_changes_between_members_as_percent_of_their_mean_size": null}}}, {"quantity": "the reaction energy, in eV", "methods_and_checks": ["Plane-wave PAW DFT on slabs in the DFT code, with no zero-point terms. A learned potential proposed the structures, r²SCAN+rVV10 converged them, and any other method is a single point on those. Where 17 saddles from the same search were set against experiments, mostly for small molecules on silicon and metals, r²SCAN+rVV10's energy from the gas was off by 0.38 eV on average (70% of their mean size), and too low in 16. Against seven measured activation energies of eliminations from silanes, halodisilanes and germanes in the gas, r²SCAN+rVV10 with zero-point terms was off by 0.18 eV on average (8%), and missed our mark on the changes between like reactions (0.28 eV off, or about 100% of their mean size). On those molecules ωB97M-V (7%) and CCSD(T) (5%) met our marks. The highest step of one atom's removal didn't predict the measured activation energies of eight whole etches of Si and SiO₂, and missed our mark. Three of those, all by halogens or their atoms, had a stage for which no path to a stable product was found, and the other five were off by 0.8 eV on average (about 80%). RPBE has no dispersion term, so can put a state that dispersion binds, as it does a large adsorbed molecule, far too high. The methods' agreement is therefore also counted without it."], "members": [{"member": "to *Si (a back bond)", "note": "Its own record lists a doubt. A search for the etchant's first reaction there has a record of its own.", "r²SCAN+rVV10": -1.58, "HSE06-D3(BJ)": -1.46, "rev-vdW-DF2": -1.42, "RPBE": -0.05, "ωB97M-V": -1.74}, {"member": "to *SiCl (a dimer bond)", "note": "Its own record lists a doubt. A search for the etchant's first reaction there has a record of its own.", "r²SCAN+rVV10": -1.62, "HSE06-D3(BJ)": -1.54, "rev-vdW-DF2": -1.43, "RPBE": 0.04, "ωB97M-V": -1.82}], "agreement": {"margin": 0.03, "all methods but RPBE": {"on_each_member's_sign": {"agree": 2, "disagree": 0}, "on_each_pair's_order": {"agree": 0, "disagree": 0, "too_close_to_tell": 1}}, "all methods": {"on_each_member's_sign": {"agree": 1, "disagree": 1}, "on_each_pair's_order": {"agree": 0, "disagree": 1}}, "HSE06-D3(BJ) against r²SCAN+rVV10": {"on_each_member's_sign": {"agree": 2, "disagree": 0}, "on_each_pair's_order": {"agree": 1, "disagree": 0}, "mean_difference": 0.1, "mean_absolute_difference_as_percent_of_the_mean_size": 6.3, "mean_absolute_difference_in_changes_between_members_as_percent_of_their_mean_size": 100.0}, "rev-vdW-DF2 against r²SCAN+rVV10": {"on_each_member's_sign": {"agree": 2, "disagree": 0}, "on_each_pair's_order": {"agree": 0, "disagree": 0, "too_close_to_tell": 1}, "mean_difference": 0.175, "mean_absolute_difference_as_percent_of_the_mean_size": 10.9, "mean_absolute_difference_in_changes_between_members_as_percent_of_their_mean_size": 75.0}, "ωB97M-V against r²SCAN+rVV10": {"on_each_member's_sign": {"agree": 2, "disagree": 0}, "on_each_pair's_order": {"agree": 1, "disagree": 0}, "mean_difference": -0.18, "mean_absolute_difference_as_percent_of_the_mean_size": 11.2, "mean_absolute_difference_in_changes_between_members_as_percent_of_their_mean_size": 100.0}, "RPBE against r²SCAN+rVV10": {"on_each_member's_sign": {"agree": 1, "disagree": 1}, "on_each_pair's_order": {"agree": 0, "disagree": 1}, "mean_difference": 1.6, "mean_absolute_difference_as_percent_of_the_mean_size": 99.7, "mean_absolute_difference_in_changes_between_members_as_percent_of_their_mean_size": 325.0}}}]}